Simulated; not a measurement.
{"formula": "CuGeO3", "space_group": "Pmma", "property": "magnetic ground state among collinear orders", "method": {"name": "r²SCAN+rVV10", "program": "our DFT code", "known_error": "On insulators without a U in our tests, it told rightly whether a magnet has a net moment or is an antiferromagnet in 124 of 135, missed measured ordered moments by 0.4 μB on average, and gave an order to 9 of 22 that really have none."}, "notes": ["The moments are spins alone, and a site's is that within a sphere whose radius is about 0.4 of its atom's shortest bond.", "Without a U, the gap in r²SCAN+rVV10 of a compound with moments on an open d shell can be several times too narrow."], "caution": "Some of these results are doubtful; see the notes after them.", "values": {"magnetic_order": "antiferromagnetic", "kind_of_order_is_decided_in_this_method": true, "net_moment_μB_per_formula_unit": 0.0, "site_moments_μB": {"Cu": [0.69, -0.69]}, "list_of_orders": [{"order": "the ground state's order (spins opposed in all of the Cu–Cu pairs at 2.94 Å, all at 4.09 Å and none at 4.84 Å)", "energy_meV_per_magnetic_atom": -22}, {"order": "spins opposed in all of the Cu–Cu pairs at 2.94 Å, all at 4.09 Å and all at 4.84 Å", "energy_meV_per_magnetic_atom": -22}, {"order": "spins opposed in all of the Cu–Cu pairs at 2.94 Å, half at 4.09 Å and all at 4.84 Å", "energy_meV_per_magnetic_atom": -21}, {"order": "spins opposed in all of the Cu–Cu pairs at 2.94 Å, half at 4.09 Å and none at 4.84 Å", "energy_meV_per_magnetic_atom": -21}, {"order": "parallel spins", "energy_meV_per_magnetic_atom": 0}]}, "structure": {"cell": {"a": 8.23, "b": 2.947, "c": 4.819}, "sites": [["Cu", "2a", 0, 0, 0], ["Ge", "2f", 0.25, 0.5, 0.4337], ["O", "2e", 0.25, 0, 0.6403], ["O", "4j", 0.0776, 0.5, 0.2222]], "relaxed_in": "r²SCAN+rVV10", "starting_structure": "a measured one from the Crystallography Open Database"}, "measured": ["Measurements find no magnetic order, by magnetic susceptibility, on a single crystal (with a spin-Peierls singlet ground state; Chen et al., Nature Communications, 2021)."], "ground_state": {"method": "r²SCAN+rVV10", "program": "our DFT code", "energy_above_hull_meV_per_atom": 61}, "notes_on_the_results": {"notes": ["By their coarse meshes of k-points, the list's energies can be several meV off.", "An estimate puts this formula's other structure higher. It rests on a stored DFT result in VASP's r²SCAN+rVV10, shifted by a fit to the scale of our DFT code's r²SCAN+rVV10. Only the shift depends on a structure that a learned potential relaxed.", "Spins are opposed in all of the Cu–Cu pairs at 2.95 Å and in all at 4.11 Å. The spins form alternating (210) layers, 2.4 Å apart.", "This is the lowest state found from 14 collinear starts. The list's distances and energies, per Cu, are from rougher runs with fewer k-points, on the structure relaxed from parallel spins. With the two compared states relaxed and with the full k-points, this state lies 24 meV per Cu below parallel spins. The list leaves out further states, from −21 up."]}}